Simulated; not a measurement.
{"property": "adsorption energy", "adsorbate": "MoO2Cl2", "adsorbate_name": "dichlorodioxomolybdenum", "adsorbate_formula": "Cl2MoO2", "surface": "Cu(100), with half a layer of Cl in fourfold hollows (c(2×2))", "definition": "The energy of the slab with one adsorbate, less those of the relaxed clean slab and the free adsorbate, so that a negative one means binding. It has no zero-point, thermal or spin–orbit term.", "method": "Plane-wave PAW DFT, with a dipole correction and Gaussian smearing of 0.2 eV, extrapolated to none. r²SCAN+rVV10 relaxed the slabs at a cutoff of 570 eV with a shifted 2×2 mesh, and their energies are single points with a shifted 4×4 mesh. rev-vdW-DF2 and vdW-DF2 each relaxed the lowest structure and its references again, with no search of its own (so a looser form may be lower in it) and with the slab scaled to its own lattice, at 510 eV (570 for vdW-DF2). The free adsorbate is in a box, at Γ with 0.01 eV of smearing. The DFT code's cutoffs are the middle of a smooth edge, and its single points have its search for lower electronic states. The slab's runs have no spin, and that with the adsorbate was tested for a magnetic state.", "slab": "The slab was cut from the bulk crystal, with 4 atomic layers. The lowest 2 are held at the bulk's places. Its cell has 64 Cu and 8 Cl, and one adsorbate on one side, which is 0.99 per nm².", "search": "The learned potential PET-MAD with D3 and another learned potential proposed poses from 208 starts and 48 further moves. DFT took a few steps in 10 trials, and went on to relax 5. The search was for the whole molecule, and didn't look for its reactions, whose products may lie much lower. Starts were put in contact, so a barrier may lie between the gas and a structure here.", "known_errors": "This sort of face wasn't checked against measurements. On others r²SCAN+rVV10 mostly bound small adsorbates too strongly, with mean errors of 23% for atoms, radicals and CO on bare metals, 31% for other molecules there and 41% on bare conducting compounds. Against the RPA on its own structures, on Cu, Ru, Mo and TiN, r²SCAN+rVV10 bound molecules more strongly by 0.42 eV on average (44%, in 38 cases), and atoms and radicals by 0.45 eV (12%, in 17). rev-vdW-DF2 did so by 21% and 13%. In 70 random cases, two searches that were at least as thorough as this one differed by over 0.05 eV in five (by up to 1.2 eV, or about 50%), and in a sixth only one of them found a minimum with the molecule whole. So a lower structure is missed in a few per cent or more. In 25 cases, 1.3 to 2 times the area moved the energy by 0.02 eV on average (1%), and 0.19 at most. On ten metallic faces two more held layers moved CO's and O's energies by 0.06 eV on average (2%), and by 0.13 at most.", "adsorption_energy_eV": {"r²SCAN+rVV10": -0.43, "rev-vdW-DF2": -0.35, "vdW-DF2": -0.38}, "agreement": "The 3 functionals agree on the sign. They span 0.08 eV, or 19% of r²SCAN+rVV10's value.", "in_r²SCAN+rVV10": {"geometry": {"about": "A bond here is a distance within 0.4 Å of the sum of two covalent radii, or 0.3 Å with H.", "binding": "No atom of it is within bonding distance of the surface, and it has no ordinary hydrogen bond.", "pair_that_comes_nearest_to_a_bond_ang": {"adsorbate Mo to surface Cl": 3.42}, "height_of_its_lowest_O_over_the_outermost_Cl_ang": 2.12, "its_most_changed_bonds_free_and_adsorbed_ang": {"Mo–Cl": [[2.249, 2.255], [2.249, 2.255]], "Mo–O": [[1.675, 1.679], [1.675, 1.674]]}, "largest_move_in_the_slab_but_for_H_ang": {"Cl": 0.02}, "shortest_distance_to_its_periodic_images_ang": 6.27}, "parts_of_the_energy_eV": {"straining_the_slab": 0.0, "straining_the_adsorbate": 0.01, "between_its_periodic_images_without_the_slab": 0.0, "joining_the_two_in_those_shapes": -0.44}, "rVV10's_term_within_the_whole_eV": -0.31, "bader_charges_e": {"net_on_the_adsorbate's_atoms": -0.02}, "dipole_of_the_free_adsorbate_debye": 1.22, "work_function_clean_and_covered_eV": [5.36, 5.55], "vibrations": {"about": "Harmonic and unscaled. The slab is fixed. Modes against the surface are rough, and those under 100 cm⁻¹ aren't listed.", "free_per_cm": [1036, 1007, 458, 440, 344, 240, 207, 177, 117], "adsorbed_per_cm": [1031, 1000, 450, 431, 346, 244, 209, 174, 116], "change_of_zero_point_energy_on_adsorption_eV": 0.01}, "other_relaxed_structures": [{"binding": "No atom of it is within bonding distance of the surface, and it has no ordinary hydrogen bond.", "energy_from_the_same_zero_eV": -0.39}, {"binding": "1 of its O is bonded to 2 Cu of the surface; its Mo is bonded to 1 Cl of the surface. Within the slab 2 Cu–Cl bonds opened.", "closest_bonds": ["adsorbate O (which had bonds to 1 Mo) to surface Cu (which had 2 Cl among its neighbours), 2.02 Å", "adsorbate Mo (which had bonds to 2 Cl and 2 O) to surface Cl (which had bonds to 4 Cu), 2.60 Å"], "energy_from_the_same_zero_eV": 0.06}], "structure": {"about": "In Å, from the slab's nearest atom, with z along the outward normal.", "cell_ang": [[10.07, 0.0, 0.0], [0.0, 10.07, 0.0], [0.0, 0.0, 28.0]], "adsorbate": ["Mo 0.00 -3.82 3.19", "O 0.00 -2.52 2.13", "O 0.00 -3.16 4.73", "Cl 1.90 -5.00 2.95", "Cl -1.90 -5.01 2.95"], "nearest_atoms_of_the_slab": ["Cl 0.00 0.00 0.00", "Cl -2.53 -2.53 0.01", "Cl 2.53 -2.53 0.01", "Cl 0.00 -5.05 -0.01", "Cl 2.52 -7.56 0.01", "Cl -2.52 -7.56 0.01", "Cu -1.26 -1.27 -1.64", "Cu 1.26 -1.27 -1.64", "Cu -1.26 -3.79 -1.65", "Cu 1.26 -3.79 -1.65"]}}, "as_the_other_functionals_relaxed_it": {"rev-vdW-DF2": {"lattice_longer_by_percent": 1.3, "distance_from_its_Mo_to_Cl_ang": 3.52}, "vdW-DF2": {"lattice_longer_by_percent": 5.4, "distance_from_its_Mo_to_Cl_ang": 3.63}}, "orbital_levels_from_the_vacuum_eV": {"about": "An empty level within 1.2 eV of the vacuum is left out.", "r²SCAN+rVV10": {"free_adsorbate": {"highest_filled": -8.68, "lowest_empty": -4.51}}}, "runs_below": "They are those on the slab with its adsorbate, and any that ran out of memory. The references' had like inputs, and are left out with their warnings. The first steps were stopped after six on purpose, which the DFT code can call a failure.", "run_times": ["relaxations with a learned potential, and not DFT (77 atoms): 17 s on one shared H100.", "search for poses with the learned potential PET-MAD-S 1.6.0 and D3 (77 atoms): 836 s on 16 vCPUs (AMD EPYC).", "r²SCAN+rVV10 first steps from several poses in the DFT code, 3 runs (77 atoms): 735 to 1,607 s each on 8 vCPUs (AMD EPYC, Intel Xeon).", "r²SCAN+rVV10 relaxation, 5 runs (77 atoms): 71 to 369 s each on 8 vCPUs (AMD EPYC, Intel Xeon).", "r²SCAN+rVV10 forces at displaced structures, for vibrations, in the DFT code (77 atoms): 2,404 s on 8 vCPUs (AMD EPYC).", "r²SCAN+rVV10 single point (77 atoms): 667 s on 32 vCPUs (AMD EPYC).", "r²SCAN+rVV10 single point, 3 runs (77 atoms): 310 to 393 s each on 16 vCPUs (AMD EPYC).", "rev-vdW-DF2 relaxation (77 atoms): 563 s on 8 vCPUs (Intel Xeon).", "rev-vdW-DF2 single point (77 atoms): 291 s on 16 vCPUs (Intel Xeon).", "vdW-DF2 relaxation (77 atoms): 770 s on 8 vCPUs (Intel Xeon).", "vdW-DF2 single point (77 atoms): 226 s on 16 vCPUs (Intel Xeon)."]}